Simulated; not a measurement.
{"series": "Guests put into the same voids of amorphous Ti₃₈B₂₅N₃₇, in which only the guest changes", "guest": "Sn", "host": "amorphous Ti₃₈B₂₅N₃₇", "what": "One extra Sn atom, put in turn into each cell's roomiest void and the roomiest that lies 4.5 Å or more from that, and the lowest way that was found out of the place in which it comes to rest. That can be the site of a host atom, which it has pushed away. These are single hops, often uphill or with neighbours moving too, and not a path across the film.", "method": "Plane-wave PAW DFT in our DFT code, in neutral cells at the host's own lattice, with a Gaussian smearing of 0.1 eV and no vibrational terms. r²SCAN relaxed the atoms to about 0.025 eV/Å, and ran climbing-image elastic bands to 0.06, at the one k-point (¼, ¼, ¼) and without the program's default test that a top has only one unstable direction. Its energies are single points with a search for lower electronic states, on a shifted 2×2×2 mesh, with a smooth cutoff centred on 510 eV, and are extrapolated to no smearing. PBEsol and RPBE have the same structures, scaled to the host's volume in that functional, with no relaxation or search of their own, so a very low barrier can come out negative. They start from r²SCAN's state, or for a foreign guest from V to Ni afresh, with a moment on it.", "search": "The learned potential PET-MAD-S 1.6 let the guest fall, up to six times, to any lower state that it found within 2 Å or behind a barrier under 0.3 eV. It then pulled it in up to 16 directions until it rested in a well 2 Å or more away, and relaxed up to six of those paths. r²SCAN ran up to four of the lowest. From r²SCAN's start, another learned potential then made bands to up to 32 points around the guest, and r²SCAN ran up to three of the lowest. Where r²SCAN met a lower start, both searches proposed again from there, for up to six rounds in all. r²SCAN's lowest band from the last start that moves the guest 1.8 Å or more is given, with any that ends in a well preferred.", "definitions": "The solution energy is the cell's with the guest, less the host's and that of an atom of the guest's element. Where the host relaxed to a lower state once the guest was taken out, that state is the reference (host_settled_by_eV). The barrier is the path's top over its start, and the top over the element is the sum of those two. Any settling of the glass along the path counts in its top and end. Where the guest's resting place includes the chief moves of a still lower state, which the same cell reached once a guest was taken out in another run, that one is the reference (host_settled_in_another_run_by_eV). An element's reference is its crystal, relaxed in each functional: white (β) Sn. A rate is (kT/h) exp(−barrier/kT), with that prefactor assumed, for a guest that is already at the start. It ignores the hop back, and so is no rate of diffusion. Neighbours lie within 0.45 Å of the sum of the two covalent radii. Charges and volumes are Bader's, and are null where the program warned of unstable basins at or beside the guest, and for Be, whose charges proved erratic. Moments are Hirshfeld's, and in a host that is otherwise no magnet a small one on the cell alone may be an artefact. atoms_near lists those within 3.6 Å of the guest, by their x, y and z from it in Å. band is at the one k-point, and gives each image's distance of the guest from its start in Å, and its energy in eV. Of the other bands, an unfinished one was usually stopped as too high, so its top is no saddle, and one to no well ends under 0.05 eV below its top. band's_warnings are the program's own codes. estimated_change_at_a_relaxed_volume_eV comes from the pressures and the bulk modulus, and isn't included in any value.", "lab_check": "This missed its check. It rests on three loose measurements of Cu's activation energy, with a mark of 25% on average. The last probably includes the energy of solution, and our mean top over the element is 58% under it. We found no value that we could use for amorphous Ta–N, Ta–Si–N, Ti–Si–N, W–N or a carbide. In 32 scored cases in metallic glasses the same barrier was on average 53% off, and too low in all. So these single hops' barriers and rates shouldn't be taken for those of long-range diffusion. No solution energy was checked.", "known_errors": "Sites differ, so in nitrides and carbides a case's mean solution energy has a standard error of about 0.24 eV (34% of its typical size), and its mean barrier one of 0.23 eV (18%). In other hosts those are 0.16 eV (26%) and 0.18 eV (16%). A missed path leaves a barrier too high, and a missed site leaves a solution energy too high and usually its barrier too low. A settling of the glass that no run exposed counts as binding, and leaves a solution energy too low. The later rounds of the search lowered the first round's top by over 0.1 eV in 161 of 791 voids. In 5% of hops the motion across the top is chiefly the host's, so the barrier of the guest's own step may differ. In 15 cases, a search twice as hard from another seed moved 90 solution energies by a mean of 0.24 eV (31% of their mean size): 22 down and 14 up by over 0.1 eV, and at worst by 2.0. It moved 88 barriers by a mean of 0.29 eV (22% of their mean size): 22 down and 24 up by over 0.1 eV, and at worst by 2.5. It moved those 15 cases' mean barriers by a mean of 0.16 eV (12% of their mean size). Going from the one k-point to the mesh moved 1309 barriers of voids and vacancies by a mean of 0.05 eV (5% of their mean size), and a 3×3×3 mesh then moved 16 voids' barriers by a mean of 0.02 eV (1% of their mean size). VASP's r²SCAN, on the same structures, differed from 23 barriers by a mean of 0.005 eV (0.5% of their mean size). The test of a top's order left 13 voids' barriers unchanged, 12 of them in metallic glasses. Three more, in trial cells of nitrides, gave no comparison, as the repeat found a lower start. No larger cell was tried.", "the_host": {"cells": "3 periodic cells with no surface, chosen from four or five for a low energy and no strong Bragg peak, though so small a cell can be partly ordered or demixed. Learned potentials quenched them from the melt (NEP89, under 1 GPa, at about 7 and 8 K/ps; PET-MAD-S 1.6 at about 300 K/ps), with springs to keep hot anions from pairing. The learned PET-MAD-S 1.6 annealed each briefly and kept whichever of 400 or more local disturbances, swaps of unlike atoms among them, lowered it, and r²SCAN relaxed it to about zero stress. Such a glass can still settle further, and a deposited film can be more porous, less pure or crystalline.", "atoms_in_a_cell": {"B": 30, "N": 45, "Ti": 45}, "in_r²SCAN_without_spin": {"density_g_cm3": 4.27, "one_cell's_rough_bulk_modulus_GPa": 180, "states_at_the_Fermi_level_per_eV_and_atom": 0.31, "mean_Bader_charges_e": {"B": 0.27, "N": -1.88, "Ti": 1.7}}}, "over_the_voids": {"solution_energy_eV": {"count": 6, "r²SCAN's_range": [0.59, 2.94], "r²SCAN's_standard_error": 0.34, "methods'_agreement_beyond_0.05_eV": {"on_each_member's_sign": {"agree": 5, "disagree": 0, "too_close_to_tell": 1}, "on_each_pair's_order": {"agree": 14, "disagree": 1}}}, "barrier_eV": {"count": 6, "r²SCAN's_standard_error": 0.38, "methods'_agreement_beyond_0.05_eV": {"on_each_member's_sign": {"agree": 6, "disagree": 0}, "on_each_pair's_order": {"agree": 15, "disagree": 0}}}, "top_over_the_element_eV": {"count": 6, "r²SCAN's_range": [2.32], "r²SCAN's_standard_error": 0.56, "methods'_agreement_beyond_0.05_eV": {"on_each_member's_sign": {"agree": 6, "disagree": 0}, "on_each_pair's_order": {"agree": 14, "disagree": 1}}}}, "voids": [{"cell": 1, "solution_energy_eV": {"PBEsol": 1.88, "RPBE": 2.77}, "barrier_eV": {"PBEsol": 1.05, "RPBE": 0.71}, "top_over_the_element_eV": {"PBEsol": 2.92, "RPBE": 3.48}, "end_over_start_eV": {"PBEsol": 0.86, "RPBE": 0.47}, "log10_of_the_hop's_rate_per_s": {"100 °C": {"r²SCAN": 0.7, "PBEsol": -1.3, "RPBE": 3.3, "spread": 4.6}, "400 °C": {"r²SCAN": 6.4, "PBEsol": 5.3, "RPBE": 7.8, "spread": 2.5}}, "in_r²SCAN": {"start's_distance_from_the_void_Å": 0.5, "at_the_start": {"neighbours": {"B": {"count": 1, "shortest_Å": 2.66, "mean_Å": 2.66}, "N": {"count": 2, "shortest_Å": 2.2, "mean_Å": 2.24}, "Ti": {"count": 8, "shortest_Å": 2.56, "mean_Å": 3.04}}, "charge_e": 0.52, "volume_Å³": 20.4, "moment_μB": 0.0, "atoms_near": "N -1.28 -1.78 0.16; N 1.41 -1.48 1.00; N -2.38 0.89 -0.28; Ti -1.04 2.21 -0.76; B -1.33 -1.62 1.63; Ti 2.47 0.17 1.08; N 0.79 -1.48 -2.54; N 2.23 2.01 0.52; Ti -0.35 0.12 -3.04; Ti 0.69 2.10 2.24; Ti 0.61 -1.14 2.88; B -1.63 -0.28 2.72; Ti -0.88 -2.51 -1.75; Ti -3.07 -0.49 0.85; Ti 0.16 -3.14 0.97; B 1.38 3.08 -0.05; N 3.27 -0.35 -0.83; N -1.98 -1.07 -2.57; Ti 2.62 -2.20 -0.42; N 1.72 0.51 3.00; N 0.60 3.22 -1.31"}, "host_atoms_displaced_over_1_Å_at_the_start": {"N": 1}, "rise_in_the_cell's_pressure_on_insertion_GPa": 0.91, "estimated_change_at_a_relaxed_volume_eV": {"solution_energy": -0.02, "barrier": -0.12}, "at_the_top": {"neighbours": {"B": {"count": 1, "shortest_Å": 2.2, "mean_Å": 2.2}, "N": {"count": 1, "shortest_Å": 2.2, "mean_Å": 2.2}, "Ti": {"count": 5, "shortest_Å": 2.54, "mean_Å": 2.79}}, "charge_e": 0.07, "volume_Å³": 22.2, "moment_μB": 0.0, "atoms_near": "B -0.79 -1.54 1.35; N -1.49 -0.09 -1.62; Ti 1.90 1.44 0.89; Ti -0.17 1.22 -2.28; B -2.25 0.50 1.55; Ti -2.25 -1.54 -0.54; B -0.53 -2.76 0.19; Ti 1.50 -2.08 1.41; N 2.55 -0.36 1.50; B -0.94 0.43 2.88; Ti 2.97 -0.71 -0.58; N -0.47 -2.81 -1.24; N -2.54 1.72 0.83; N 2.19 -2.41 -0.43; B -0.52 -1.24 3.04; B 0.30 1.62 3.01; Ti -1.13 3.26 -0.02; N 3.15 1.23 -0.82; B 2.33 2.24 -1.48"}, "moving_most_across_the_top": "the guest", "at_the_end": {"neighbours": {"B": {"count": 3, "shortest_Å": 2.21, "mean_Å": 2.35}, "N": {"count": 1, "shortest_Å": 2.34, "mean_Å": 2.34}, "Ti": {"count": 5, "shortest_Å": 2.59, "mean_Å": 2.89}}, "charge_e": 0.27, "volume_Å³": 20.7, "moment_μB": 0.0}, "jump_Å": 2.54, "neighbours_left_behind": 7, "other_atoms_that_moved_over_1_Å": [], "band": [[0.0, 0.0], [0.0, 0.0], [0.8, 0.4], [1.3, 0.78], [1.9, 0.9], [2.3, 0.81], [2.5, 0.74]], "other_bands'_tops_eV": ["0.94", "0.94", "1.33 (unfinished)", "2.88 (unfinished)"], "moved_with_spin": false, "rise_in_the_cell's_pressure_from_start_to_top_GPa": 1.63}}, {"cell": 1, "took_the_site_of_a_host_atom": "N", "solution_energy_eV": {"r²SCAN": 0.59, "PBEsol": -0.05, "RPBE": 0.82}, "barrier_eV": {"r²SCAN": 1.74, "PBEsol": 1.45, "RPBE": 1.45}, "top_over_the_element_eV": {"r²SCAN": 2.32, "PBEsol": 1.41, "RPBE": 2.26}, "end_over_start_eV": {"r²SCAN": 1.58, "PBEsol": 1.38, "RPBE": 1.25}, "log10_of_the_hop's_rate_per_s": {"100 °C": {"r²SCAN": -10.6, "PBEsol": -6.7, "RPBE": -6.6, "spread": 4.0}, "400 °C": {"r²SCAN": 0.1, "PBEsol": 2.3, "RPBE": 2.3, "spread": 2.2}}, "in_r²SCAN": {"start's_distance_from_the_void_Å": 1.6, "at_the_start": {"neighbours": {"B": {"count": 1, "shortest_Å": 2.42, "mean_Å": 2.42}, "Ti": {"count": 7, "shortest_Å": 2.62, "mean_Å": 3.04}}, "charge_e": -0.4, "volume_Å³": 25.6, "moment_μB": 0.0}, "host_atoms_displaced_over_1_Å_at_the_start": {"B": 1, "N": 3}, "rise_in_the_cell's_pressure_on_insertion_GPa": 0.37, "estimated_change_at_a_relaxed_volume_eV": {"solution_energy": 0.0, "barrier": -0.05}, "at_the_top": {"neighbours": {"B": {"count": 2, "shortest_Å": 2.39, "mean_Å": 2.46}, "N": {"count": 1, "shortest_Å": 2.53, "mean_Å": 2.53}, "Ti": {"count": 6, "shortest_Å": 2.8, "mean_Å": 3.05}}, "charge_e": -0.07, "volume_Å³": 26.5, "moment_μB": 0.0, "cell's_moment_μB": 0.6}, "moving_most_across_the_top": "the guest", "at_the_end": {"neighbours": {"B": {"count": 3, "shortest_Å": 2.42, "mean_Å": 2.46}, "Ti": {"count": 5, "shortest_Å": 2.74, "mean_Å": 2.9}}, "charge_e": -0.23, "volume_Å³": 25.8, "moment_μB": 0.0}, "jump_Å": 3.45, "neighbours_left_behind": 7, "other_atoms_that_moved_over_1_Å": ["B 2.1", "B 1.0"], "band": [[0.0, 0.0], [0.1, 0.19], [0.4, 0.34], [1.1, 0.74], [1.5, 0.86], [1.6, 1.15], [1.8, 1.51], [2.3, 1.66], [3.0, 1.43], [3.4, 1.28], [3.5, 1.48]], "band's_warnings": ["neb_end_point"], "other_bands'_tops_eV": ["1.66"], "proposed_paths_that_gave_no_band": 1, "moved_with_spin": false, "rise_in_the_cell's_pressure_from_start_to_top_GPa": 1.21}}, {"cell": 2, "solution_energy_eV": {"r²SCAN": 2.0, "PBEsol": 1.43, "RPBE": 2.15}, "barrier_eV": {"r²SCAN": 1.94, "PBEsol": 1.58, "RPBE": 1.88}, "top_over_the_element_eV": {"r²SCAN": 3.94, "PBEsol": 3.01, "RPBE": 4.03}, "end_over_start_eV": {"r²SCAN": 1.85, "PBEsol": 1.5, "RPBE": 1.76}, "log10_of_the_hop's_rate_per_s": {"100 °C": {"r²SCAN": -13.3, "PBEsol": -8.4, "RPBE": -12.5, "spread": 4.9}, "400 °C": {"r²SCAN": -1.4, "PBEsol": 1.3, "RPBE": -0.9, "spread": 2.7}}, "in_r²SCAN": {"start's_distance_from_the_void_Å": 0.6, "at_the_start": {"neighbours": {"N": {"count": 1, "shortest_Å": 2.25, "mean_Å": 2.25}, "Ti": {"count": 8, "shortest_Å": 2.61, "mean_Å": 2.93}}, "charge_e": -0.32, "volume_Å³": 22.6, "moment_μB": 0.0}, "host_atoms_displaced_over_1_Å_at_the_start": {"B": 2, "N": 1}, "rise_in_the_cell's_pressure_on_insertion_GPa": 1.94, "estimated_change_at_a_relaxed_volume_eV": {"solution_energy": -0.08, "barrier": 0.04}, "at_the_top": {"neighbours": {"B": {"count": 1, "shortest_Å": 2.59, "mean_Å": 2.59}, "N": {"count": 3, "shortest_Å": 2.25, "mean_Å": 2.34}, "Ti": {"count": 7, "shortest_Å": 2.76, "mean_Å": 3.1}}, "charge_e": 0.2, "volume_Å³": 23.8, "moment_μB": 0.0, "cell's_moment_μB": 1.3, "atoms_near": "N 1.70 -0.02 1.46; N -0.74 -0.96 1.93; N 0.76 2.19 -0.94; B 0.76 -0.94 2.29; N -1.81 -0.16 -2.04; Ti -0.19 -1.64 -2.21; Ti -0.35 2.68 0.96; Ti -2.31 0.35 1.72; Ti -0.50 1.27 -2.61; Ti -2.85 -1.71 -0.63; Ti 2.17 1.31 -2.27; Ti -0.62 -2.89 1.71; Ti 3.32 0.77 0.54; N 1.62 -0.48 -3.03; B 1.62 3.19 -0.16"}, "moving_most_across_the_top": "Ti, 2.9 Å from the guest", "at_the_end": {"neighbours": {"B": {"count": 1, "shortest_Å": 2.56, "mean_Å": 2.56}, "N": {"count": 3, "shortest_Å": 2.22, "mean_Å": 2.28}, "Ti": {"count": 6, "shortest_Å": 2.77, "mean_Å": 3.05}}, "charge_e": 0.33, "volume_Å³": 23.0, "moment_μB": 0.0, "cell's_moment_μB": 0.6}, "jump_Å": 2.75, "neighbours_left_behind": 6, "other_atoms_that_moved_over_1_Å": ["Ti 3.0"], "band": [[0.0, 0.0], [0.1, 0.24], [0.5, 0.55], [0.8, 1.2], [1.0, 1.03], [1.3, 1.16], [1.9, 1.56], [2.6, 1.8], [2.8, 1.88], [2.8, 1.84], [2.8, 1.78]], "band's_warnings": ["neb_end_point"], "other_bands'_tops_eV": ["3.59 (unfinished)", "3.67 (unfinished)", "4.56 (unfinished)"], "moved_with_spin": false, "rise_in_the_cell's_pressure_from_start_to_top_GPa": -0.62}}, {"cell": 2, "solution_energy_eV": {"r²SCAN": 2.94, "PBEsol": 2.42, "RPBE": 2.67}, "end_over_start_eV": {"PBEsol": 2.94, "RPBE": 2.52}, "log10_of_the_hop's_rate_per_s": {"100 °C": {"r²SCAN": -34.6, "PBEsol": -38.4, "RPBE": -34.7, "spread": 3.8}, "400 °C": {"r²SCAN": -13.2, "PBEsol": -15.3, "RPBE": -13.3, "spread": 2.1}}, "in_r²SCAN": {"start's_distance_from_the_void_Å": 0.6, "at_the_start": {"neighbours": {"B": {"count": 1, "shortest_Å": 2.66, "mean_Å": 2.66}, "N": {"count": 3, "shortest_Å": 2.14, "mean_Å": 2.28}, "Ti": {"count": 5, "shortest_Å": 2.9, "mean_Å": 3.09}}, "charge_e": 1.12, "volume_Å³": 17.1, "moment_μB": 0.0}, "host_atoms_displaced_over_1_Å_at_the_start": {"Ti": 1}, "rise_in_the_cell's_pressure_on_insertion_GPa": 3.99, "estimated_change_at_a_relaxed_volume_eV": {"solution_energy": -0.33, "barrier": -0.09}, "at_the_top": {"neighbours": {"B": {"count": 2, "shortest_Å": 2.11, "mean_Å": 2.34}, "N": {"count": 1, "shortest_Å": 2.39, "mean_Å": 2.39}, "Ti": {"count": 7, "shortest_Å": 2.49, "mean_Å": 3.0}}, "charge_e": 0.4, "volume_Å³": 17.6, "moment_μB": 0.0, "atoms_near": "B -0.42 -0.14 -2.06; N 1.21 -1.98 0.57; Ti -2.37 0.25 0.75; Ti 2.25 -0.85 -0.84; Ti 1.07 1.18 2.00; B 1.78 1.73 -0.69; N -1.41 2.17 0.49; B 0.23 -1.61 -2.17; N 0.30 -0.77 2.73; B -1.35 2.53 -0.87; B 1.08 -1.93 2.09; N -2.40 -1.89 0.16; Ti -2.07 -1.69 -1.86; Ti 0.25 2.15 -2.49; Ti 0.44 3.37 0.17; Ti -2.21 1.11 -2.36; B 2.49 1.04 -2.11; Ti 0.68 -3.46 -0.69"}, "moving_most_across_the_top": "the guest", "at_the_end": {"neighbours": {"B": {"count": 3, "shortest_Å": 2.17, "mean_Å": 2.31}, "Ti": {"count": 7, "shortest_Å": 2.56, "mean_Å": 2.84}}, "charge_e": -0.09, "volume_Å³": 19.7, "moment_μB": 0.0}, "jump_Å": 4.3, "neighbours_left_behind": 8, "other_atoms_that_moved_over_1_Å": ["Ti 2.9", "B 2.3", "N 1.7"], "band": [[0.0, 0.0], [0.3, 0.82], [0.6, 0.9], [0.5, 0.32], [0.8, 0.96], [1.5, 2.23], [2.0, 2.06], [2.6, 2.75], [3.5, 3.72], [4.2, 3.14], [4.3, 2.64]], "other_bands'_tops_eV": ["3.83"], "proposed_paths_that_gave_no_band": 1, "moved_with_spin": false, "rise_in_the_cell's_pressure_from_start_to_top_GPa": 0.49}}, {"cell": 3, "doubts": ["Some of these results are doubtful; see the notes after them."], "solution_energy_eV": {"r²SCAN": 1.65, "PBEsol": 0.98, "RPBE": 1.58}, "barrier_eV": {"r²SCAN": 2.25, "PBEsol": 2.1, "RPBE": 2.07}, "top_over_the_element_eV": {"r²SCAN": 3.9, "PBEsol": 3.08, "RPBE": 3.65}, "end_over_start_eV": {"r²SCAN": 1.3, "PBEsol": 1.48, "RPBE": 1.24}, "log10_of_the_hop's_rate_per_s": {"100 °C": {"r²SCAN": -17.5, "PBEsol": -15.5, "RPBE": -15.1, "spread": 2.4}, "400 °C": {"r²SCAN": -3.7, "PBEsol": -2.6, "RPBE": -2.4, "spread": 1.3}}, "host_settled_by_eV": {"r²SCAN": 0.17}, "in_r²SCAN": {"start's_distance_from_the_void_Å": 0.8, "at_the_start": {"neighbours": {"B": {"count": 2, "shortest_Å": 2.2, "mean_Å": 2.34}, "N": {"count": 1, "shortest_Å": 2.43, "mean_Å": 2.43}, "Ti": {"count": 8, "shortest_Å": 2.68, "mean_Å": 3.06}}, "charge_e": 0.28, "volume_Å³": 18.9, "moment_μB": 0.0}, "host_atoms_displaced_over_1_Å_at_the_start": {"N": 3}, "rise_in_the_cell's_pressure_on_insertion_GPa": 2.31, "estimated_change_at_a_relaxed_volume_eV": {"solution_energy": -0.04, "barrier": -0.03}, "at_the_top": {"neighbours": {"B": {"count": 2, "shortest_Å": 2.33, "mean_Å": 2.5}, "Ti": {"count": 8, "shortest_Å": 2.62, "mean_Å": 3.02}}, "charge_e": -0.12, "volume_Å³": 21.6, "moment_μB": 0.0, "cell's_moment_μB": 0.4}, "moving_most_across_the_top": "Ti, 3.2 Å from the guest", "at_the_end": {"neighbours": {"B": {"count": 2, "shortest_Å": 2.26, "mean_Å": 2.44}, "N": {"count": 1, "shortest_Å": 2.35, "mean_Å": 2.35}, "Ti": {"count": 8, "shortest_Å": 2.61, "mean_Å": 2.94}}, "charge_e": 0.15, "volume_Å³": 19.5, "moment_μB": 0.0}, "jump_Å": 3.16, "neighbours_left_behind": 7, "other_atoms_that_moved_over_1_Å": ["Ti 2.2", "N 1.2"], "band": [[0.0, 0.0], [0.1, 0.21], [0.3, 0.96], [0.5, 2.14], [0.3, 1.34], [1.0, 1.64], [1.2, 1.86], [1.5, 1.6], [2.6, 1.41], [3.0, 1.42], [3.2, 1.18]], "other_bands'_tops_eV": ["2.14", "2.75 (unfinished)", "4.62 (unfinished)", "4.95 (unfinished)", "5.09 (unfinished)"], "moved_with_spin": false, "rise_in_the_cell's_pressure_from_start_to_top_GPa": 0.44}, "notes_on_the_results": {"doubts": ["The motion across the top is chiefly that of other atoms, so the barrier of the hopping atom's own step may differ."]}}, {"cell": 3, "took_the_site_of_a_host_atom": "B", "doubts": ["Some of these results are doubtful; see the notes after them."], "solution_energy_eV": {"r²SCAN": 1.85, "PBEsol": 1.36, "RPBE": 1.86}, "barrier_eV": {"r²SCAN": 2.95, "PBEsol": 2.72, "RPBE": 2.56}, "top_over_the_element_eV": {"r²SCAN": 4.8, "PBEsol": 4.08, "RPBE": 4.42}, "end_over_start_eV": {"r²SCAN": 2.62, "PBEsol": 2.49, "RPBE": 2.25}, "log10_of_the_hop's_rate_per_s": {"100 °C": {"r²SCAN": -26.9, "PBEsol": -23.9, "RPBE": -21.7, "spread": 5.2}, "400 °C": {"r²SCAN": -8.9, "PBEsol": -7.2, "RPBE": -6.0, "spread": 2.9}}, "host_settled_in_another_run_by_eV": {"r²SCAN": 0.17}, "in_r²SCAN": {"start's_distance_from_the_void_Å": 1.3, "at_the_start": {"neighbours": {"B": {"count": 1, "shortest_Å": 2.48, "mean_Å": 2.48}, "N": {"count": 1, "shortest_Å": 2.25, "mean_Å": 2.25}, "Ti": {"count": 5, "shortest_Å": 2.68, "mean_Å": 3.06}}, "charge_e": 0.14, "volume_Å³": 23.2, "moment_μB": 0.0, "atoms_near": "N -1.29 -1.69 0.72; B -0.20 -0.88 -2.31; Ti -1.75 1.82 -0.90; B -0.47 -1.73 2.01; Ti 1.89 -2.08 0.29; B 2.79 0.23 -0.48; Ti -0.93 -2.58 -1.08; N 2.56 -0.98 -1.19; B -0.24 0.66 -2.98; N 2.45 1.49 -1.07; N -0.28 2.01 -2.33; N -0.43 -0.62 3.09; B -2.73 -1.55 0.77; N 0.77 2.61 1.84; B -0.47 3.07 1.18; N 0.79 -2.56 2.00; Ti -0.85 1.39 3.00; Ti 1.21 3.01 -1.10; Ti 2.48 1.63 1.83; N 0.16 -2.19 -2.85"}, "host_atoms_displaced_over_1_Å_at_the_start": {"B": 1, "N": 3, "Ti": 2}, "rise_in_the_cell's_pressure_on_insertion_GPa": 2.75, "estimated_change_at_a_relaxed_volume_eV": {"solution_energy": -0.15, "barrier": -0.19}, "at_the_top": {"neighbours": {"B": {"count": 2, "shortest_Å": 2.4, "mean_Å": 2.47}, "N": {"count": 2, "shortest_Å": 2.32, "mean_Å": 2.38}, "Ti": {"count": 7, "shortest_Å": 2.56, "mean_Å": 3.08}}, "charge_e": 0.45, "volume_Å³": 22.2, "moment_μB": 0.0, "cell's_moment_μB": 0.5}, "moving_most_across_the_top": "the guest", "at_the_end": {"neighbours": {"B": {"count": 2, "shortest_Å": 2.5, "mean_Å": 2.57}, "N": {"count": 3, "shortest_Å": 2.25, "mean_Å": 2.33}, "Ti": {"count": 6, "shortest_Å": 2.62, "mean_Å": 2.88}}, "charge_e": 0.45, "volume_Å³": 21.6, "moment_μB": 0.0}, "jump_Å": 2.63, "neighbours_left_behind": 5, "other_atoms_that_moved_over_1_Å": ["Ti 2.4"], "band": [[0.0, 0.0], [0.2, 0.38], [0.6, 0.91], [0.6, 1.44], [0.4, 1.8], [0.8, 2.0], [1.5, 2.76], [2.1, 2.9], [2.6, 2.61]], "other_bands'_tops_eV": ["2.90", "5.33 (unfinished)", "7.13 (unfinished)"], "moved_with_spin": false, "rise_in_the_cell's_pressure_from_start_to_top_GPa": 1.37}, "notes_on_the_results": {"doubts": ["The guest was still finding lower places when its search ended, so fewer ways out of the last were tried."]}}], "run_times": ["a search for paths on the learned potential PET-MAD-S 1.6 (121 atoms): 5,680 s on 16 vCPUs (Intel Xeon).", "r²SCAN relaxations and elastic bands in our DFT code, for a guest in a void, 16 runs (121 atoms): 31 to 183 s each on one H100.", "searches for saddles and their ends with a learned potential, and not DFT, 9 runs (121 atoms): 34 to 148 s each on one shared H100.", "searches for lower electronic states, and single points in r²SCAN, PBEsol and RPBE, in our DFT code, 8 runs (120 to 121 atoms): 36 to 116 s each on one H100.", "a search for paths on the learned potential PET-MAD-S 1.6, 3 runs (121 atoms): 2,032 to 4,044 s each on 4 vCPUs (AMD EPYC, Intel Xeon).", "r²SCAN relaxation of an element's crystal in our DFT code (2 atoms): 33 s on 8 vCPUs (AMD EPYC).", "PBEsol relaxation of an element's crystal in our DFT code (2 atoms): 26 s on 8 vCPUs (AMD EPYC).", "RPBE relaxation of an element's crystal in our DFT code (2 atoms): 28 s on 8 vCPUs (AMD EPYC).", "searches for lower electronic states, and single points in r²SCAN, PBEsol and RPBE, in our DFT code, 2 runs (120 atoms): 26 to 29 s each on one H200."]}